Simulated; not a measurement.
{"formula": "SmPdAs", "space_group": "P6_3mc", "property": "Seebeck coefficient against doping and temperature", "of": {"carriers": "electrons"}, "method": {"name": "Boltzmann equation at a constant relaxation time, on HSE06's bands without spin–orbit coupling, as our own script fitted them to its levels and r²SCAN's", "program": "Our DFT code and BoltzTraP2 26.3.1", "known_error": "In our tests on five undoped semimetals at 300 K, it had the wrong sign in two, and missed the measured coefficients by 8 to 79 μV/K, while it gave another, Fe₂VAl, a false gap of about 1 eV. In later tests with our DFT code on ScAs and WSi₂, whose bands overlap by over 1 eV, it had the right signs, and missed their small coefficients by up to 7 μV/K. Our only test on a doped crystal whose bands overlap by over 0.1 eV in r²SCAN was Cu₃SbSe₄, which is really a semiconductor, and there it missed measured coefficients by up to 370 μV/K. Those tests were with spin–orbit coupling."}, "notes": ["Each mass is that of one parabolic band with as many electrons and the same conductivity or Seebeck coefficient. Those are of the electrons alone, and count the undoped crystal's own among them.", "The values without an axis are for grains of all orientations side by side.", "While one sign of carrier conducts, the coefficient depends on how the relaxation time changes with energy, and not on its length. The second set of values has scattering in proportion to the density of states, which in doped crystals missed measurements by more, nearly always falling short, and sometimes had the wrong sign. Among undoped semimetals it had the measured sign in CoSi, NbP, NbAs, TaAs and ScAs, but on r²SCAN's bands not in Fe₂VAl.", "Doping only moves the Fermi level in the static crystal's bands, which is crude at 10²¹ per cm³. Phonon drag and polarons are left out, and whether the crystal can be so doped or so heated isn't calculated.", "The remaining notes are on the crystal's structure and ground state.", "Sm is calculated as trivalent, with its 4f electrons held in the core, so their moment and levels are left out. Its PAW file is pslibrary's, regenerated with an added f projector that was set by agreement with VASP."], "caution": "Some of these results are doubtful; see the notes after them.", "structure": {"cell": {"a": 4.331, "c": 7.679}, "sites": [["Sm", "2a", 0, 0, 0], ["Pd", "2b", "1/3", "2/3", 0.2371], ["As", "2b", "1/3", "2/3", 0.7628]], "relaxed_in": "r²SCAN", "starting_structure": "a calculated one from the Materials Project"}, "values": {"net_doping_per_cm3": [1e+18, 1e+19, 1e+20, 1e+21], "seebeck_coefficient_microvolt_per_K": {"300 K": [-15, -16, -22, -50], "600 K": [-11, -12, -21, -72], "900 K": [-5, -6, -14, -69]}, "seebeck_coefficient_with_scattering_by_density_of_states_microvolt_per_K": {"300 K": [117, 118, 126, 79], "600 K": [97, 97, 105, 139], "900 K": [82, 82, 88, 123]}, "seebeck_coefficient_by_axis_microvolt_per_K": {"a": {"300 K": [-5, -5, -10, -34], "600 K": [7, 7, 0, -45], "900 K": [17, 17, 11, -35]}, "c": {"300 K": [-62, -63, -71, -91], "600 K": [-94, -95, -107, -141], "900 K": [-105, -106, -116, -157]}}, "conductivity_over_relaxation_time_1e18_per_ohm_m_s": {"300 K": [40, 40, 41, 56], "600 K": [48, 48, 48, 60], "900 K": [58, 58, 58, 66]}, "conductivity_over_relaxation_time_by_axis_1e18_per_ohm_m_s": {"a": {"300 K": [49, 49, 49, 60], "600 K": [59, 59, 58, 64], "900 K": [71, 71, 70, 72]}, "c": {"300 K": [22, 22, 24, 47], "600 K": [27, 27, 29, 52], "900 K": [32, 33, 34, 55]}}, "undoped_seebeck_coefficient_microvolt_per_K": {"300 K": -15, "600 K": -11, "900 K": -5}, "undoped_seebeck_coefficient_with_scattering_by_density_of_states_microvolt_per_K": {"300 K": 117, "600 K": 97, "900 K": 82}, "undoped_seebeck_coefficient_by_axis_microvolt_per_K": {"a": {"300 K": -4, "600 K": 8, "900 K": 17}, "c": {"300 K": -62, "600 K": -94, "900 K": -105}}, "undoped_conductivity_over_relaxation_time_1e18_per_ohm_m_s": {"300 K": 40, "600 K": 48, "900 K": 58}, "undoped_conductivity_over_relaxation_time_by_axis_1e18_per_ohm_m_s": {"a": {"300 K": 49, "600 K": 59, "900 K": 71}, "c": {"300 K": 22, "600 K": 27, "900 K": 32}}, "undoped_carriers_of_each_sign_per_cm3": {"300 K": 2.7e+20, "600 K": 3.4e+20, "900 K": 4.3e+20}, "fermi_level_above_the_conduction_band_bottom_eV": {"300 K": [0.02, 0.02, 0.03, 0.09], "600 K": [-0.02, -0.02, -0.01, 0.06], "900 K": [-0.08, -0.08, -0.06, 0.02]}, "conductivity_mass_in_electron_masses": {"300 K": [1.0, 1.0, 1.0, 1.1], "600 K": [1.1, 1.1, 1.1, 1.1], "900 K": [1.1, 1.1, 1.1, 1.1]}, "seebeck_mass_in_electron_masses": {"300 K": [4.2, 4.2, 4.2, 4.7], "600 K": [4.8, 4.8, 4.8, 5.0], "900 K": [4.7, 4.7, 4.7, 4.7]}, "highest_power_factor_over_relaxation_time_1e10_W_per_m_K2_s": {"300 K": 14, "600 K": 31, "900 K": 31}, "doping_at_that_power_factor_per_cm3": {"300 K": 1e+21, "600 K": 1e+21, "900 K": 1e+21}, "seebeck_coefficient_at_that_power_factor_microvolt_per_K": {"300 K": -50, "600 K": -72, "900 K": -69}, "overlap_of_these_bands_eV": 0.77}, "ground_state": {"method": "r²SCAN", "program": "our DFT code", "energy_above_hull_meV_per_atom": 0, "magnetic_order_without_4f_moments": "none"}, "notes_on_the_results": {"notes": ["The bands are r²SCAN's, corrected by a fit to HSE06's own levels at 78 k-points. Near the edges the fit misses a point that is left out of it by about 7 meV, on average.", "The bands have an overlap of 0.77 eV, against an overlap of 0.88 eV in r²SCAN. A narrow gap or an overlap can change much with the method, and these results with it. The 4f electrons of Sm are held in the core. That leaves out their moments, which would scatter the carriers, and their levels, which may lie in the gap and trap them.", "Within 0.3 eV of their bottom, the conduction bands have minima at a point near k = (0.5, 0, 0.29) (6 valleys), at a point near k = (0.1, 0, 0) (one valley, 0.13 eV higher), at a point near k = (0, 0, 0.29) (2 valleys, 0.19 eV higher) and at M (3 valleys, 0.24 eV higher). Here k is in the reciprocal axes of the conventional cell. Near the conduction band's bottom the fit misses one of HSE06's own levels by 29 meV, so a valley there may be only the fit's, and the electrons' masses and coefficients may be well off. Valleys with a barrier of under 15 meV between them count as one.", "These bands leave out spin–orbit coupling, which our DFT code can't give with the PAW files that we made to hold 4f in the core. It would change the coefficient wherever it splits or moves a band's edge. In VASP's r²SCAN, the bands have an overlap of 0.86 eV with it, and an overlap of 0.88 eV without.", "BoltzTraP2 interpolated the bands from 717 k-points that symmetry leaves distinct, and misses further points in and around the overlap by about 3 meV.", "If the real crystal has a gap, even HSE06 may leave it too narrow or closed, since the structure was relaxed without one, which can move the bonds that set it.", "The undoped crystal's own electrons and holes change the coefficient by 10 μV/K or more up to 10²¹ per cm³ at 300 K, up to 10²¹ at 600 K and up to 10²¹ at 900 K, and the second set's often at heavier doping and lower temperature too. Those values hang on the overlap, and on giving electrons and holes the same relaxation time.", "The undoped values hang on the overlap, and the coefficient above all on the assumption that electrons and holes have the same relaxation time. At 300, 600 and 900 K the two sets disagree even in its sign, so the bands alone don't settle it.", "The highest power factor is sought among the dopings of 10¹⁷ to 10²¹ per cm³ that give the coefficient the carriers' own sign, and leave the Fermi level within 0.5 eV of the overlap. At 300, 600 and 900 K it is still rising at one of those limits. At 300, 600 and 900 K its coefficient is under 100 μV/K in size, so the carriers' own conduction of heat would leave a poor thermoelectric."]}, "run_times": {"this_property": ["Our DFT code, r²SCAN single point with band energies, 8 runs (6 atoms, 600 k-points): from 14 s (bands at 4 k-points) to 30 s (bands at 249 k-points) on 4 vCPUs (Intel Xeon), summing to 2.7 min.", "Gaussian-process model of a hybrid's correction to the bands, 4 runs: 2 s each on 4 vCPUs, summing to 8 s.", "Our DFT code, HSE06 single point with band energies, 3 runs (6 atoms, 75 k-points, light settings): from 2.2 min (bands at 20 k-points) to 3.0 min (bands at 28 k-points) on 16 vCPUs (AMD EPYC), summing to 7.8 min.", "BoltzTraP2, band interpolation and Boltzmann transport (6 atoms, 11 bands, 717 irreducible k-points): 36 s on 4 vCPUs (Intel Xeon).", "BoltzTraP2, band interpolation and search for valleys (6 atoms, 11 bands, 717 irreducible k-points): 30 s on 4 vCPUs (Intel Xeon).", "Together these used 2.3 vCPU-hours."]}}